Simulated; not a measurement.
{"formula": "Mn2PdAu", "space_group": "Pmmm", "property": "magnetocrystalline anisotropy and orbital moments", "method": {"name": "r²SCAN with spin–orbit coupling, in the projected form, by second variation, summed by tetrahedra", "program": "dft", "known_error": "On 20 ferromagnetic metals in our tests, given their measured structures and orders, it had the measured easy direction for 16 and the anisotropy constant within a factor of two for 10, but another order can reverse its sign. r²SCAN has no unique form for spins that can tilt. On 60 random magnets with small cells, in the DFT code but with smearing, older PAW data and coarser k-meshes, the spin–orbit part in its multicollinear form, which we trust less, differed from the projected form's by a median of 21%, and had the other sign for 6. In the projected form, second variation came within 10% of self-consistent runs for 56 of the 58 of those that had both."}, "notes": ["These values belong to the calculated collinear order, which may well not be the real one, and another order would have others.", "In the calculated order, spins are opposed in all of the Mn–Mn pairs at 2.92 Å and in none at 3.07 Å. The real crystal's pattern can be another.", "With so heavy an element, second variation can be a third off a self-consistent result.", "An element's sites are numbered as they come in the structure.", "The remaining notes are on the crystal's structure and ground state.", "r²SCAN can give a metal moments that are too large, or that the real one lacks, and can choose the wrong order.", "r²SCAN's large moments on Mn made several metals' volumes over 5% too large in our tests."], "values": {"anisotropy_constant_MJ_per_m3": 0.76, "anisotropy_energy_meV_per_magnetic_atom": 0.15, "easy_axis": "b", "hard_axis": "a", "direction_is_clear_of_the_k_point_error": true, "orbital_moments_μB": {"spins along b": {"Mn": 0.004}, "spins along c": {"Mn": 0.004}}}, "structure": {"cell": {"a": 2.92, "b": 3.339, "c": 6.438}, "sites": [["Mn", "2q", 0, 0, 0.2385], ["Pd", "1f", 0.5, 0.5, 0], ["Au", "1h", 0.5, 0.5, 0.5]], "relaxed_in": "r²SCAN", "starting_structure": "a calculated one from the Alexandria database"}, "ground_state": {"method": "r²SCAN", "program": "dft", "energy_above_hull_meV_per_atom": 29, "magnetic_order": "antiferromagnetic"}, "notes_on_the_results": {"notes": ["Spin–orbit coupling is added to the collinear state by second variation. In r²SCAN the spin moments within atomic spheres are Mn ±4.14 μB.", "The easiest direction is b. Spins along c cost 0.149 meV per magnetic atom more, and along a, the hardest, 1.788. The barrier between the first two is K = 0.76 MJ/m³, to within about 0.05 from the k-points and how they are summed.", "In meV per magnetic atom, the energy along c less that along b is made of +0.149 from spin–orbit coupling in second variation with smearing, +0.009 from removing the smearing and −0.009 from the dipolar fields between the atoms (without a sample's shape). Half the change in each element's spin–orbit energy is Mn +0.032, Pd −0.023, Au +0.122. That splits what two elements cause together equally between them, and would add up to the first part if second order were exact.", "Orbital moments are means over a site's atoms, projected on orthogonalised (Löwdin) atomic orbitals, in second variation, and positive where parallel to the atom's spin.", "The dipolar part is summed over the spin density of the run without spin–orbit coupling. It leaves out each atom's field on itself, taking an atom to be all the points that lie nearest to it. With touching spheres as the atoms, it would be −0.010 meV per magnetic atom, in place of −0.009.", "In its projected form, r²SCAN sees the spin density only along the direction that is being tested, so a tilt of the spins away from that direction has no exchange field.", "The finest k-mesh has 10,692 points. The directions' energies are summed on it by tetrahedra, which have no smearing but converge more slowly with the k-mesh. The density, the spin and orbital moments and the elements' shares have a Gaussian smearing of 0.1 eV. The PAW data and the cutoff, of 528 eV, are the defaults of the DFT code.", "The anisotropy is for 0 K, and includes the dipolar energy. We haven't tested the orbital moments against measurements. The anisotropy belongs to the distorted crystal, and can be quite different in space group P4/mmm, with which the relaxation began.", "The remaining notes are on the crystal's structure and ground state.", "The crystal's relaxation began in space group P4/mmm with 4 atoms in the primitive cell, and didn't keep that symmetry."]}, "run_times": {"this_property": ["r²SCAN single point (8 atoms, 396 k-points, spin-polarised): 28 s on 8 vCPUs (Intel Xeon).", "NumPy and SciPy, dipolar sum over the spin density: 4 s on 8 vCPUs (Intel Xeon).", "r²SCAN single point with force-theorem magnetic anisotropy, continued from the converged state, 2 runs (8 atoms, 396 k-points, spin-polarised): 4.8 min (3,168-point k-mesh for the non-self-consistent bands) and 11 min (10,692-point k-mesh for the non-self-consistent bands) on 8 vCPUs (Intel Xeon).", "Together these used 2.2 vCPU-hours."]}}